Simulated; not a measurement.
{"formula": "BaTiO3", "space_group": "C2/m", "property": "band gap", "method": {"name": "HSE06, without phonons or spin–orbit coupling, but for the values that name the coupling", "program": "dft"}, "notes": ["HSE06's band edges were sought on its k-mesh, at points where the ground state's bands lie at or near their edges, and where its own levels pointed to a narrower gap. So a place that symmetry doesn't fix is usually taken from those bands, and is only rough.", "Coordinates of k are in the reciprocal axes of the conventional cell.", "The remaining notes are on the crystal's structure and ground state.", "The crystal lies 118 meV per atom above another structure of this formula, a measured one (COD 9016624) in space group R3m."], "structure": {"cell": {"a": 14.246, "b": 3.836, "c": 6.575, "beta": 113.73}, "sites": [["Ba", "4i", 0.105, 0, 0.2774], ["Ti", "4i", 0.3335, 0, 0.1622], ["O", "4i", 0.1906, 0, 0.9263], ["O", "4i", 0.3232, 0, 0.4232], ["O", "4i", 0.4593, 0, 0.1662]], "relaxed_in": "r²SCAN", "starting_structure": "a calculated one from the Alexandria database"}, "values": {"band_gap_eV": 5.35, "gap_type": "indirect", "valence_top_at": "near k = (0, 0.33, 0)", "conduction_bottom_at": "near k = (0.96, 0.44, −0.01)", "least_direct_gap_eV": 5.44, "least_direct_gap_at": "near k = (0.83, 0.44, 0)", "band_gap_with_spin_orbit_eV": 5.35}, "measured": ["Measured on BaTiO3 (perovskite, P4mm): band gap 3.22 eV.", "Measured on BaTiO3 (perovskite, P4mm): band gap 3.3 eV (approximate).", "Measured on BaTiO3 (tetragonal perovskite): band gap 3.2 eV (approximate value).", "Measured on BaTiO3 (P4mm): smallest direct gap 3.05 eV (298 K, optical absorption).", "Measured on BaTiO3 (tetragonal, P4mm): smallest direct gap 3.13 eV (single crystal, 298 K, from k^2 extrapolation, optical absorption edge)."], "ground_state": {"method": "r²SCAN", "program": "dft", "energy_above_hull_meV_per_atom": 118, "band_gap_eV": 4.14, "magnetic_order": "none"}, "notes_on_the_results": {"notes": ["Spin–orbit coupling doesn't change the gap in r²SCAN on this structure, and so is taken not to change HSE06's."], "on_the_method": {"known_error": "In our tests on 35 oxides of early transition metals to which it gave over 4 eV, HSE06's gap was always wider than the measured one, mostly an edge of absorption, by 1.0 eV on average."}}, "run_times": {"this_property": ["HSE06 single point with band energies (10 atoms, 36 k-points, bands at 5 k-points): 9 s on 16 vCPUs (AMD EPYC).", "r²SCAN+SOC single point with band energies (10 atoms, 60 k-points, with a search for the band edges over many further k-points): 10 s on 16 vCPUs (AMD EPYC).", "Together these used 5.1 vCPU-minutes.", "Of these, the runs added for a study of the band edges with spin–orbit coupling (methods run: r²SCAN+SOC) used 2.7 vCPU-minutes.", "A calculation may also rest on runs that weren't added for it."]}}